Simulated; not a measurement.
{"series": "one dangling bond's passivants (at H174, a dangling bond on N, backed by three Ga) in a stack of Si₃N₄ on the polar faces of Al₀.₂₅Ga₀.₇₅N, by the passivant", "what_changes": "the passivant", "about": "These values are gathered from the members' own records, and the series may have further members that aren't given here. A pair of members is compared in the methods that have both. The methods disagree on it if two put it in opposite orders, each by more than any stated margin, and it's otherwise too close to tell if one is within that margin. Signs are counted likewise. A percentage is null where the mean size is within the margin. Agreement between methods doesn't show that they're right.", "quantities": [{"quantity": "the binding energy against the free atoms or radicals, in eV, with the Fermi level at mid-gap in Al₀.₂₅Ga₀.₇₅N", "methods_and_checks": ["Plane-wave PAW DFT, with waves that fade out about a cutoff of 510 eV and end at 561, the one k-point (¼, ¼, ¼) and 0.01 eV of Gaussian smearing. The meta-GGA r²SCAN and the screened hybrid HSE06 each relaxed all the atoms, at a fixed lattice. The learned potential PET-MAD proposed the forms. Each defect is in its lowest held charge, and a group such as OH is whole unless a note says otherwise. A layer's band edges are calculated apart, in the same functional on a k-mesh, and lined up by the potential at its inner atoms. They are the bulk material's, and lack a thin layer's confinement, though a monolayer's are those of the lone sheet. A crystal's have r²SCAN's shift from spin–orbit coupling, which nothing else has, and a glass's lie in the tails of its bands. Against 10 measured activation energies of H₂'s reaction with dangling bonds and of the H's loss, with zero-point terms, HSE06 was 0.35 eV off on average (16% of their size). That missed our marks, but beat predicting no change between like cases. The others' mean misses were: HISS 0.36 eV (17%), r²SCAN 0.39 eV (18%). At the Si and Ge of a channel, its barriers counted from H₂ in the gas were on average 0.33 eV too low (21%), and its energies to free an H atom 0.48 eV too high (18%). Some of the measured barriers count from H₂ dissolved in the oxide, which could move that first error by 0.1 eV (6%) either way. Those are all in Si, SiGe, SiC or SiO₂, and no other material's, passivant's or step's energy was checked. r²SCAN's anharmonic X–H stretches were on average 2.6% from 12 measured ones, some of them on free surfaces. That failed our check, as it did no better between like cases than predicting no change. Against 10 measured levels of dangling bonds at Si and SiC under SiO₂, HSE06 was 0.58 eV off on average (28% of the gap). That failed our check, as it did no better between like cases than predicting no change. On Si its +1/0 levels were on average 0.31 eV too low (28%), and its 0/−1 levels 0.13 eV too high (12%). On SiC those of a C adatom over a second-layer C, which may not be the measured centre, were 2.01 eV too high (62%). On the hollow site, which was tried afterwards, its +1/0 level was 0.43 eV too low (13%), and its 0/−1 level 0.92 eV too high (28%). Against 46 measured levels of main-group defects in bulk crystals, placed in the middle of such stacks' channels, HSE06 gave a value for 43, and was 0.13 eV off on average (7% of the gap). That missed our marks, but beat predicting no change between like cases. Against 24 measured levels of transition metals placed likewise, HSE06 was 0.18 eV off on average (13% of the gap). That passed our check. Against 9 measured levels in insulators, which are less surely assigned, HSE06 gave a value for 7, and was 0.54 eV off on average (8% of the insulator's calculated gap), mostly too low. That missed our marks, but beat predicting no change between like cases. Against 36 measured valence offsets at insulators, HSE06 was 0.73 eV off on average (36% of their size), mostly too low. That missed our marks, but beat predicting no change between like cases. HSE06's isotropic hyperfine couplings were a median of 22% from 9 measured ones. That missed our marks, but beat predicting no change between like cases. For Si₃N₄ on the polar faces of Al₀.₂₅Ga₀.₇₅N, the HSE06 barrier for holes from Al₀.₂₅Ga₀.₇₅N into amorphous Si₃N₄, at its (0001) face, is 0.83 eV (19% of the latter layer's calculated gap) under one laboratory's measurement. For Si₃N₄ on the polar faces of Al₀.₂₅Ga₀.₇₅N, the HSE06 barrier for electrons from Al₀.₂₅Ga₀.₇₅N into amorphous Si₃N₄, at its (0001) face, is 0.70 eV (94%) over one laboratory's measurement. At the nitride's K centre (a dangling bond on Si with three N behind it), HSE06 had the neutral's spin on that Si, as measured, at 6 of 6 sites, and the measured negative U at 2 of 6 sites (with no value at 1). The mean of its two levels was 1.22 eV too low (27% of the gap). This is no independent check. "], "members": [{"member": "Cl", "note": "At mid-gap HSE06 has the charge −1 when bare, and 0 with the passivant. The stack was built round an H atom at this site, so a larger passivant may have less room than one that was there as the insulator grew. In HSE06 the passivant isn't only a cap, as it also bonds to other atoms: in charge +2, N173; in charge +1 and 0, Si230. Such a charge's energies aren't those of one bond. In HSE06's charge −1 the passivant has left the defect's own atoms, and bonds to Si230. In HSE06's charge −2 the passivant has left the defect's own atoms, and bonds to Si230. With the passivant: In HSE06's charge −1 and −2 every held start rebonded, so that the defect left the site at which it was made, or spread into the glass. A level to a charge that stayed includes that rearrangement, which needn't be undone when the carrier returns.", "HSE06": 0.08, "HISS": -0.03}, {"member": "F", "note": "At mid-gap HSE06 has the charge −1 when bare, and −1 with the passivant. The stack was built round an H atom at this site, so a larger passivant may have less room than one that was there as the insulator grew. In HSE06's charge −1 the passivant has left the defect's own atoms, and bonds to Si230. In HSE06's charge −2 the passivant has left the defect's own atoms, and bonds to Si230. With the passivant: In HSE06's charge −1 and −2 every held start rebonded, so that the defect left the site at which it was made, or spread into the glass. A level to a charge that stayed includes that rearrangement, which needn't be undone when the carrier returns. With the passivant: In r²SCAN charge 0 lies 0.79 eV lower, by its relaxation alone, once the defect has moved to a site nearby, which isn't counted here.", "HSE06": 2.38, "HISS": 2.43, "r²SCAN": 2.76}, {"member": "H", "note": "At mid-gap HSE06 has the charge −1 when bare, and 0 with the passivant.", "HSE06": 4.46, "HISS": 4.53, "r²SCAN": 4.28}, {"member": "OH", "note": "At mid-gap HSE06 has the charge −1 when bare, and 0 with the passivant. The stack was built round an H atom at this site, so a larger passivant may have less room than one that was there as the insulator grew. With the passivant: In r²SCAN charge 0 lies 0.57 eV lower, by its relaxation alone, once the defect has moved to a site nearby, which isn't counted here.", "HSE06": 1.74, "HISS": 1.7, "r²SCAN": 1.66}]}, {"quantity": "the energy that passivation takes up, in eV, with atoms exchanged with their elements and the Fermi level at mid-gap in Al₀.₂₅Ga₀.₇₅N", "methods_and_checks": ["Plane-wave PAW DFT, with waves that fade out about a cutoff of 510 eV and end at 561, the one k-point (¼, ¼, ¼) and 0.01 eV of Gaussian smearing. The meta-GGA r²SCAN and the screened hybrid HSE06 each relaxed all the atoms, at a fixed lattice. The learned potential PET-MAD proposed the forms. Each defect is in its lowest held charge, and a group such as OH is whole unless a note says otherwise. A layer's band edges are calculated apart, in the same functional on a k-mesh, and lined up by the potential at its inner atoms. They are the bulk material's, and lack a thin layer's confinement, though a monolayer's are those of the lone sheet. A crystal's have r²SCAN's shift from spin–orbit coupling, which nothing else has, and a glass's lie in the tails of its bands. Against 10 measured activation energies of H₂'s reaction with dangling bonds and of the H's loss, with zero-point terms, HSE06 was 0.35 eV off on average (16% of their size). That missed our marks, but beat predicting no change between like cases. The others' mean misses were: HISS 0.36 eV (17%), r²SCAN 0.39 eV (18%). At the Si and Ge of a channel, its barriers counted from H₂ in the gas were on average 0.33 eV too low (21%), and its energies to free an H atom 0.48 eV too high (18%). Some of the measured barriers count from H₂ dissolved in the oxide, which could move that first error by 0.1 eV (6%) either way. Those are all in Si, SiGe, SiC or SiO₂, and no other material's, passivant's or step's energy was checked. r²SCAN's anharmonic X–H stretches were on average 2.6% from 12 measured ones, some of them on free surfaces. That failed our check, as it did no better between like cases than predicting no change. Against 10 measured levels of dangling bonds at Si and SiC under SiO₂, HSE06 was 0.58 eV off on average (28% of the gap). That failed our check, as it did no better between like cases than predicting no change. On Si its +1/0 levels were on average 0.31 eV too low (28%), and its 0/−1 levels 0.13 eV too high (12%). On SiC those of a C adatom over a second-layer C, which may not be the measured centre, were 2.01 eV too high (62%). On the hollow site, which was tried afterwards, its +1/0 level was 0.43 eV too low (13%), and its 0/−1 level 0.92 eV too high (28%). Against 46 measured levels of main-group defects in bulk crystals, placed in the middle of such stacks' channels, HSE06 gave a value for 43, and was 0.13 eV off on average (7% of the gap). That missed our marks, but beat predicting no change between like cases. Against 24 measured levels of transition metals placed likewise, HSE06 was 0.18 eV off on average (13% of the gap). That passed our check. Against 9 measured levels in insulators, which are less surely assigned, HSE06 gave a value for 7, and was 0.54 eV off on average (8% of the insulator's calculated gap), mostly too low. That missed our marks, but beat predicting no change between like cases. Against 36 measured valence offsets at insulators, HSE06 was 0.73 eV off on average (36% of their size), mostly too low. That missed our marks, but beat predicting no change between like cases. HSE06's isotropic hyperfine couplings were a median of 22% from 9 measured ones. That missed our marks, but beat predicting no change between like cases. For Si₃N₄ on the polar faces of Al₀.₂₅Ga₀.₇₅N, the HSE06 barrier for holes from Al₀.₂₅Ga₀.₇₅N into amorphous Si₃N₄, at its (0001) face, is 0.83 eV (19% of the latter layer's calculated gap) under one laboratory's measurement. For Si₃N₄ on the polar faces of Al₀.₂₅Ga₀.₇₅N, the HSE06 barrier for electrons from Al₀.₂₅Ga₀.₇₅N into amorphous Si₃N₄, at its (0001) face, is 0.70 eV (94%) over one laboratory's measurement. At the nitride's K centre (a dangling bond on Si with three N behind it), HSE06 had the neutral's spin on that Si, as measured, at 6 of 6 sites, and the measured negative U at 2 of 6 sites (with no value at 1). The mean of its two levels was 1.22 eV too low (27% of the gap). This is no independent check. "], "members": [{"member": "Cl", "note": "At mid-gap HSE06 has the charge −1 when bare, and 0 with the passivant. The stack was built round an H atom at this site, so a larger passivant may have less room than one that was there as the insulator grew. In HSE06 the passivant isn't only a cap, as it also bonds to other atoms: in charge +2, N173; in charge +1 and 0, Si230. Such a charge's energies aren't those of one bond. In HSE06's charge −1 the passivant has left the defect's own atoms, and bonds to Si230. In HSE06's charge −2 the passivant has left the defect's own atoms, and bonds to Si230. With the passivant: In HSE06's charge −1 and −2 every held start rebonded, so that the defect left the site at which it was made, or spread into the glass. A level to a charge that stayed includes that rearrangement, which needn't be undone when the carrier returns.", "HSE06": 1.22, "HISS": 1.23, "r²SCAN": 1.15}, {"member": "F", "note": "At mid-gap HSE06 has the charge −1 when bare, and −1 with the passivant. The stack was built round an H atom at this site, so a larger passivant may have less room than one that was there as the insulator grew. In HSE06's charge −1 the passivant has left the defect's own atoms, and bonds to Si230. In HSE06's charge −2 the passivant has left the defect's own atoms, and bonds to Si230. With the passivant: In HSE06's charge −1 and −2 every held start rebonded, so that the defect left the site at which it was made, or spread into the glass. A level to a charge that stayed includes that rearrangement, which needn't be undone when the carrier returns. With the passivant: In r²SCAN charge 0 lies 0.79 eV lower, by its relaxation alone, once the defect has moved to a site nearby, which isn't counted here.", "HSE06": -1.6, "HISS": -1.78, "r²SCAN": -1.9}, {"member": "H", "note": "At mid-gap HSE06 has the charge −1 when bare, and 0 with the passivant.", "HSE06": -2.19, "HISS": -2.27, "r²SCAN": -1.94}, {"member": "O in place of the N", "note": "At mid-gap HSE06 has the charge −1 when bare, and 0 with the passivant.", "HSE06": -4.0, "HISS": -4.08, "r²SCAN": -3.83}, {"member": "OH", "note": "At mid-gap HSE06 has the charge −1 when bare, and 0 with the passivant. The stack was built round an H atom at this site, so a larger passivant may have less room than one that was there as the insulator grew. With the passivant: In r²SCAN charge 0 lies 0.57 eV lower, by its relaxation alone, once the defect has moved to a site nearby, which isn't counted here.", "HSE06": -1.36, "HISS": -1.47, "r²SCAN": -1.21}, {"member": "Se in place of the N", "note": "At mid-gap HSE06 has the charge −1 when bare, and 0 with the passivant.", "HSE06": -0.5, "HISS": -0.57, "r²SCAN": -0.15}], "agreement": {"margin": 0.05, "all methods": {"on_each_member's_sign": {"agree": 6, "disagree": 0}, "on_each_pair's_order": {"agree": 14, "disagree": 0, "too_close_to_tell": 1}}, "HISS against HSE06": {"on_each_member's_sign": {"agree": 6, "disagree": 0}, "on_each_pair's_order": {"agree": 15, "disagree": 0}, "mean_difference": -0.085, "mean_absolute_difference_as_percent_of_the_mean_size": 4.9, "mean_absolute_difference_in_changes_between_members_as_percent_of_their_mean_size": 3.4}, "r²SCAN against HSE06": {"on_each_member's_sign": {"agree": 6, "disagree": 0}, "on_each_pair's_order": {"agree": 14, "disagree": 0, "too_close_to_tell": 1}, "mean_difference": 0.0917, "mean_absolute_difference_as_percent_of_the_mean_size": 11.9, "mean_absolute_difference_in_changes_between_members_as_percent_of_their_mean_size": 13.5}}}, {"quantity": "the level +2/+1 with the passivant, in eV over the valence edge of Al₀.₂₅Ga₀.₇₅N", "methods_and_checks": ["Plane-wave PAW DFT, with waves that fade out about a cutoff of 510 eV and end at 561, the one k-point (¼, ¼, ¼) and 0.01 eV of Gaussian smearing. The meta-GGA r²SCAN and the screened hybrid HSE06 each relaxed all the atoms, at a fixed lattice. The learned potential PET-MAD proposed the forms. Each defect is in its lowest held charge, and a group such as OH is whole unless a note says otherwise. A layer's band edges are calculated apart, in the same functional on a k-mesh, and lined up by the potential at its inner atoms. They are the bulk material's, and lack a thin layer's confinement, though a monolayer's are those of the lone sheet. A crystal's have r²SCAN's shift from spin–orbit coupling, which nothing else has, and a glass's lie in the tails of its bands. Against 10 measured activation energies of H₂'s reaction with dangling bonds and of the H's loss, with zero-point terms, HSE06 was 0.35 eV off on average (16% of their size). That missed our marks, but beat predicting no change between like cases. The others' mean misses were: HISS 0.36 eV (17%), r²SCAN 0.39 eV (18%). At the Si and Ge of a channel, its barriers counted from H₂ in the gas were on average 0.33 eV too low (21%), and its energies to free an H atom 0.48 eV too high (18%). Some of the measured barriers count from H₂ dissolved in the oxide, which could move that first error by 0.1 eV (6%) either way. Those are all in Si, SiGe, SiC or SiO₂, and no other material's, passivant's or step's energy was checked. r²SCAN's anharmonic X–H stretches were on average 2.6% from 12 measured ones, some of them on free surfaces. That failed our check, as it did no better between like cases than predicting no change. Against 10 measured levels of dangling bonds at Si and SiC under SiO₂, HSE06 was 0.58 eV off on average (28% of the gap). That failed our check, as it did no better between like cases than predicting no change. On Si its +1/0 levels were on average 0.31 eV too low (28%), and its 0/−1 levels 0.13 eV too high (12%). On SiC those of a C adatom over a second-layer C, which may not be the measured centre, were 2.01 eV too high (62%). On the hollow site, which was tried afterwards, its +1/0 level was 0.43 eV too low (13%), and its 0/−1 level 0.92 eV too high (28%). Against 46 measured levels of main-group defects in bulk crystals, placed in the middle of such stacks' channels, HSE06 gave a value for 43, and was 0.13 eV off on average (7% of the gap). That missed our marks, but beat predicting no change between like cases. Against 24 measured levels of transition metals placed likewise, HSE06 was 0.18 eV off on average (13% of the gap). That passed our check. Against 9 measured levels in insulators, which are less surely assigned, HSE06 gave a value for 7, and was 0.54 eV off on average (8% of the insulator's calculated gap), mostly too low. That missed our marks, but beat predicting no change between like cases. Against 36 measured valence offsets at insulators, HSE06 was 0.73 eV off on average (36% of their size), mostly too low. That missed our marks, but beat predicting no change between like cases. HSE06's isotropic hyperfine couplings were a median of 22% from 9 measured ones. That missed our marks, but beat predicting no change between like cases. For Si₃N₄ on the polar faces of Al₀.₂₅Ga₀.₇₅N, the HSE06 barrier for holes from Al₀.₂₅Ga₀.₇₅N into amorphous Si₃N₄, at its (0001) face, is 0.83 eV (19% of the latter layer's calculated gap) under one laboratory's measurement. For Si₃N₄ on the polar faces of Al₀.₂₅Ga₀.₇₅N, the HSE06 barrier for electrons from Al₀.₂₅Ga₀.₇₅N into amorphous Si₃N₄, at its (0001) face, is 0.70 eV (94%) over one laboratory's measurement. At the nitride's K centre (a dangling bond on Si with three N behind it), HSE06 had the neutral's spin on that Si, as measured, at 6 of 6 sites, and the measured negative U at 2 of 6 sites (with no value at 1). The mean of its two levels was 1.22 eV too low (27% of the gap). This is no independent check. "], "members": [{"member": "Cl", "note": "The stack was built round an H atom at this site, so a larger passivant may have less room than one that was there as the insulator grew. In HSE06 the passivant isn't only a cap, as it also bonds to other atoms: in charge +2, N173; in charge +1 and 0, Si230. Such a charge's energies aren't those of one bond. In HSE06's charge −1 the passivant has left the defect's own atoms, and bonds to Si230. In HSE06's charge −2 the passivant has left the defect's own atoms, and bonds to Si230. With the passivant: In HSE06's charge −1 and −2 every held start rebonded, so that the defect left the site at which it was made, or spread into the glass. A level to a charge that stayed includes that rearrangement, which needn't be undone when the carrier returns.", "HSE06": 0.91, "HISS": 1.14, "TASK": 0.39}, {"member": "Se in place of the N", "HSE06": 1.05, "HISS": 1.31, "TASK": 0.48, "r²SCAN": 0.4}], "agreement": {"margin": 0.05, "HISS against HSE06": {"on_each_member's_sign": {"agree": 2, "disagree": 0}, "on_each_pair's_order": {"agree": 1, "disagree": 0}, "mean_difference": 0.245, "mean_absolute_difference_as_percent_of_the_mean_size": 25.0, "mean_absolute_difference_in_changes_between_members_as_percent_of_their_mean_size": 21.4}, "TASK against HSE06": {"on_each_member's_sign": {"agree": 2, "disagree": 0}, "on_each_pair's_order": {"agree": 1, "disagree": 0}, "mean_difference": -0.545, "mean_absolute_difference_as_percent_of_the_mean_size": 55.6, "mean_absolute_difference_in_changes_between_members_as_percent_of_their_mean_size": 35.7}}}, {"quantity": "the level +1/0 with the passivant, in eV over the valence edge of Al₀.₂₅Ga₀.₇₅N", "methods_and_checks": ["Plane-wave PAW DFT, with waves that fade out about a cutoff of 510 eV and end at 561, the one k-point (¼, ¼, ¼) and 0.01 eV of Gaussian smearing. The meta-GGA r²SCAN and the screened hybrid HSE06 each relaxed all the atoms, at a fixed lattice. The learned potential PET-MAD proposed the forms. Each defect is in its lowest held charge, and a group such as OH is whole unless a note says otherwise. A layer's band edges are calculated apart, in the same functional on a k-mesh, and lined up by the potential at its inner atoms. They are the bulk material's, and lack a thin layer's confinement, though a monolayer's are those of the lone sheet. A crystal's have r²SCAN's shift from spin–orbit coupling, which nothing else has, and a glass's lie in the tails of its bands. Against 10 measured activation energies of H₂'s reaction with dangling bonds and of the H's loss, with zero-point terms, HSE06 was 0.35 eV off on average (16% of their size). That missed our marks, but beat predicting no change between like cases. The others' mean misses were: HISS 0.36 eV (17%), r²SCAN 0.39 eV (18%). At the Si and Ge of a channel, its barriers counted from H₂ in the gas were on average 0.33 eV too low (21%), and its energies to free an H atom 0.48 eV too high (18%). Some of the measured barriers count from H₂ dissolved in the oxide, which could move that first error by 0.1 eV (6%) either way. Those are all in Si, SiGe, SiC or SiO₂, and no other material's, passivant's or step's energy was checked. r²SCAN's anharmonic X–H stretches were on average 2.6% from 12 measured ones, some of them on free surfaces. That failed our check, as it did no better between like cases than predicting no change. Against 10 measured levels of dangling bonds at Si and SiC under SiO₂, HSE06 was 0.58 eV off on average (28% of the gap). That failed our check, as it did no better between like cases than predicting no change. On Si its +1/0 levels were on average 0.31 eV too low (28%), and its 0/−1 levels 0.13 eV too high (12%). On SiC those of a C adatom over a second-layer C, which may not be the measured centre, were 2.01 eV too high (62%). On the hollow site, which was tried afterwards, its +1/0 level was 0.43 eV too low (13%), and its 0/−1 level 0.92 eV too high (28%). Against 46 measured levels of main-group defects in bulk crystals, placed in the middle of such stacks' channels, HSE06 gave a value for 43, and was 0.13 eV off on average (7% of the gap). That missed our marks, but beat predicting no change between like cases. Against 24 measured levels of transition metals placed likewise, HSE06 was 0.18 eV off on average (13% of the gap). That passed our check. Against 9 measured levels in insulators, which are less surely assigned, HSE06 gave a value for 7, and was 0.54 eV off on average (8% of the insulator's calculated gap), mostly too low. That missed our marks, but beat predicting no change between like cases. Against 36 measured valence offsets at insulators, HSE06 was 0.73 eV off on average (36% of their size), mostly too low. That missed our marks, but beat predicting no change between like cases. HSE06's isotropic hyperfine couplings were a median of 22% from 9 measured ones. That missed our marks, but beat predicting no change between like cases. For Si₃N₄ on the polar faces of Al₀.₂₅Ga₀.₇₅N, the HSE06 barrier for holes from Al₀.₂₅Ga₀.₇₅N into amorphous Si₃N₄, at its (0001) face, is 0.83 eV (19% of the latter layer's calculated gap) under one laboratory's measurement. For Si₃N₄ on the polar faces of Al₀.₂₅Ga₀.₇₅N, the HSE06 barrier for electrons from Al₀.₂₅Ga₀.₇₅N into amorphous Si₃N₄, at its (0001) face, is 0.70 eV (94%) over one laboratory's measurement. At the nitride's K centre (a dangling bond on Si with three N behind it), HSE06 had the neutral's spin on that Si, as measured, at 6 of 6 sites, and the measured negative U at 2 of 6 sites (with no value at 1). The mean of its two levels was 1.22 eV too low (27% of the gap). This is no independent check. "], "members": [{"member": "Cl", "note": "The stack was built round an H atom at this site, so a larger passivant may have less room than one that was there as the insulator grew. In HSE06 the passivant isn't only a cap, as it also bonds to other atoms: in charge +2, N173; in charge +1 and 0, Si230. Such a charge's energies aren't those of one bond. In HSE06's charge −1 the passivant has left the defect's own atoms, and bonds to Si230. In HSE06's charge −2 the passivant has left the defect's own atoms, and bonds to Si230. With the passivant: In HSE06's charge −1 and −2 every held start rebonded, so that the defect left the site at which it was made, or spread into the glass. A level to a charge that stayed includes that rearrangement, which needn't be undone when the carrier returns.", "HSE06": 1.26, "HISS": 1.7, "TASK": 0.8, "r²SCAN": 0.78}, {"member": "Se in place of the N", "HSE06": 1.26, "HISS": 1.6, "TASK": 0.79, "r²SCAN": 0.78}], "agreement": {"margin": 0.05, "HISS against HSE06": {"on_each_member's_sign": {"agree": 2, "disagree": 0}, "on_each_pair's_order": {"agree": 0, "disagree": 0, "too_close_to_tell": 1}, "mean_difference": 0.39, "mean_absolute_difference_as_percent_of_the_mean_size": 31.0, "mean_absolute_difference_in_changes_between_members_as_percent_of_their_mean_size": null}, "TASK against HSE06": {"on_each_member's_sign": {"agree": 2, "disagree": 0}, "on_each_pair's_order": {"agree": 0, "disagree": 0, "too_close_to_tell": 1}, "mean_difference": -0.465, "mean_absolute_difference_as_percent_of_the_mean_size": 36.9, "mean_absolute_difference_in_changes_between_members_as_percent_of_their_mean_size": null}, "r²SCAN against HSE06": {"on_each_member's_sign": {"agree": 2, "disagree": 0}, "on_each_pair's_order": {"agree": 0, "disagree": 0, "too_close_to_tell": 1}, "mean_difference": -0.48, "mean_absolute_difference_as_percent_of_the_mean_size": 38.1, "mean_absolute_difference_in_changes_between_members_as_percent_of_their_mean_size": null}}}, {"quantity": "the level 0/−1 with the passivant, in eV over the valence edge of Al₀.₂₅Ga₀.₇₅N", "methods_and_checks": ["Plane-wave PAW DFT, with waves that fade out about a cutoff of 510 eV and end at 561, the one k-point (¼, ¼, ¼) and 0.01 eV of Gaussian smearing. The meta-GGA r²SCAN and the screened hybrid HSE06 each relaxed all the atoms, at a fixed lattice. The learned potential PET-MAD proposed the forms. Each defect is in its lowest held charge, and a group such as OH is whole unless a note says otherwise. A layer's band edges are calculated apart, in the same functional on a k-mesh, and lined up by the potential at its inner atoms. They are the bulk material's, and lack a thin layer's confinement, though a monolayer's are those of the lone sheet. A crystal's have r²SCAN's shift from spin–orbit coupling, which nothing else has, and a glass's lie in the tails of its bands. Against 10 measured activation energies of H₂'s reaction with dangling bonds and of the H's loss, with zero-point terms, HSE06 was 0.35 eV off on average (16% of their size). That missed our marks, but beat predicting no change between like cases. The others' mean misses were: HISS 0.36 eV (17%), r²SCAN 0.39 eV (18%). At the Si and Ge of a channel, its barriers counted from H₂ in the gas were on average 0.33 eV too low (21%), and its energies to free an H atom 0.48 eV too high (18%). Some of the measured barriers count from H₂ dissolved in the oxide, which could move that first error by 0.1 eV (6%) either way. Those are all in Si, SiGe, SiC or SiO₂, and no other material's, passivant's or step's energy was checked. r²SCAN's anharmonic X–H stretches were on average 2.6% from 12 measured ones, some of them on free surfaces. That failed our check, as it did no better between like cases than predicting no change. Against 10 measured levels of dangling bonds at Si and SiC under SiO₂, HSE06 was 0.58 eV off on average (28% of the gap). That failed our check, as it did no better between like cases than predicting no change. On Si its +1/0 levels were on average 0.31 eV too low (28%), and its 0/−1 levels 0.13 eV too high (12%). On SiC those of a C adatom over a second-layer C, which may not be the measured centre, were 2.01 eV too high (62%). On the hollow site, which was tried afterwards, its +1/0 level was 0.43 eV too low (13%), and its 0/−1 level 0.92 eV too high (28%). Against 46 measured levels of main-group defects in bulk crystals, placed in the middle of such stacks' channels, HSE06 gave a value for 43, and was 0.13 eV off on average (7% of the gap). That missed our marks, but beat predicting no change between like cases. Against 24 measured levels of transition metals placed likewise, HSE06 was 0.18 eV off on average (13% of the gap). That passed our check. Against 9 measured levels in insulators, which are less surely assigned, HSE06 gave a value for 7, and was 0.54 eV off on average (8% of the insulator's calculated gap), mostly too low. That missed our marks, but beat predicting no change between like cases. Against 36 measured valence offsets at insulators, HSE06 was 0.73 eV off on average (36% of their size), mostly too low. That missed our marks, but beat predicting no change between like cases. HSE06's isotropic hyperfine couplings were a median of 22% from 9 measured ones. That missed our marks, but beat predicting no change between like cases. For Si₃N₄ on the polar faces of Al₀.₂₅Ga₀.₇₅N, the HSE06 barrier for holes from Al₀.₂₅Ga₀.₇₅N into amorphous Si₃N₄, at its (0001) face, is 0.83 eV (19% of the latter layer's calculated gap) under one laboratory's measurement. For Si₃N₄ on the polar faces of Al₀.₂₅Ga₀.₇₅N, the HSE06 barrier for electrons from Al₀.₂₅Ga₀.₇₅N into amorphous Si₃N₄, at its (0001) face, is 0.70 eV (94%) over one laboratory's measurement. At the nitride's K centre (a dangling bond on Si with three N behind it), HSE06 had the neutral's spin on that Si, as measured, at 6 of 6 sites, and the measured negative U at 2 of 6 sites (with no value at 1). The mean of its two levels was 1.22 eV too low (27% of the gap). This is no independent check. "], "members": [{"member": "Cl", "note": "In HSE06 these two charges are never the lowest together. The stack was built round an H atom at this site, so a larger passivant may have less room than one that was there as the insulator grew. In HSE06 the passivant isn't only a cap, as it also bonds to other atoms: in charge +2, N173; in charge +1 and 0, Si230. Such a charge's energies aren't those of one bond. In HSE06's charge −1 the passivant has left the defect's own atoms, and bonds to Si230. In HSE06's charge −2 the passivant has left the defect's own atoms, and bonds to Si230. With the passivant: In HSE06's charge −1 and −2 every held start rebonded, so that the defect left the site at which it was made, or spread into the glass. A level to a charge that stayed includes that rearrangement, which needn't be undone when the carrier returns.", "HSE06": 2.32, "HISS": 2.72, "TASK": 1.66, "r²SCAN": 1.57}, {"member": "F", "note": "The stack was built round an H atom at this site, so a larger passivant may have less room than one that was there as the insulator grew. In HSE06's charge −1 the passivant has left the defect's own atoms, and bonds to Si230. In HSE06's charge −2 the passivant has left the defect's own atoms, and bonds to Si230. With the passivant: In HSE06's charge −1 and −2 every held start rebonded, so that the defect left the site at which it was made, or spread into the glass. A level to a charge that stayed includes that rearrangement, which needn't be undone when the carrier returns. With the passivant: In r²SCAN charge 0 lies 0.79 eV lower, by its relaxation alone, once the defect has moved to a site nearby, which isn't counted here.", "HSE06": 1.23, "HISS": 1.55, "TASK": 0.42, "r²SCAN": 0.47}], "agreement": {"margin": 0.05, "HISS against HSE06": {"on_each_member's_sign": {"agree": 2, "disagree": 0}, "on_each_pair's_order": {"agree": 1, "disagree": 0}, "mean_difference": 0.36, "mean_absolute_difference_as_percent_of_the_mean_size": 20.3, "mean_absolute_difference_in_changes_between_members_as_percent_of_their_mean_size": 7.3}, "TASK against HSE06": {"on_each_member's_sign": {"agree": 2, "disagree": 0}, "on_each_pair's_order": {"agree": 1, "disagree": 0}, "mean_difference": -0.735, "mean_absolute_difference_as_percent_of_the_mean_size": 41.4, "mean_absolute_difference_in_changes_between_members_as_percent_of_their_mean_size": 13.8}, "r²SCAN against HSE06": {"on_each_member's_sign": {"agree": 2, "disagree": 0}, "on_each_pair's_order": {"agree": 1, "disagree": 0}, "mean_difference": -0.755, "mean_absolute_difference_as_percent_of_the_mean_size": 42.5, "mean_absolute_difference_in_changes_between_members_as_percent_of_their_mean_size": 0.9}}}, {"quantity": "the level −1/−2 with the passivant, in eV over the valence edge of Al₀.₂₅Ga₀.₇₅N", "methods_and_checks": ["Plane-wave PAW DFT, with waves that fade out about a cutoff of 510 eV and end at 561, the one k-point (¼, ¼, ¼) and 0.01 eV of Gaussian smearing. The meta-GGA r²SCAN and the screened hybrid HSE06 each relaxed all the atoms, at a fixed lattice. The learned potential PET-MAD proposed the forms. Each defect is in its lowest held charge, and a group such as OH is whole unless a note says otherwise. A layer's band edges are calculated apart, in the same functional on a k-mesh, and lined up by the potential at its inner atoms. They are the bulk material's, and lack a thin layer's confinement, though a monolayer's are those of the lone sheet. A crystal's have r²SCAN's shift from spin–orbit coupling, which nothing else has, and a glass's lie in the tails of its bands. Against 10 measured activation energies of H₂'s reaction with dangling bonds and of the H's loss, with zero-point terms, HSE06 was 0.35 eV off on average (16% of their size). That missed our marks, but beat predicting no change between like cases. The others' mean misses were: HISS 0.36 eV (17%), r²SCAN 0.39 eV (18%). At the Si and Ge of a channel, its barriers counted from H₂ in the gas were on average 0.33 eV too low (21%), and its energies to free an H atom 0.48 eV too high (18%). Some of the measured barriers count from H₂ dissolved in the oxide, which could move that first error by 0.1 eV (6%) either way. Those are all in Si, SiGe, SiC or SiO₂, and no other material's, passivant's or step's energy was checked. r²SCAN's anharmonic X–H stretches were on average 2.6% from 12 measured ones, some of them on free surfaces. That failed our check, as it did no better between like cases than predicting no change. Against 10 measured levels of dangling bonds at Si and SiC under SiO₂, HSE06 was 0.58 eV off on average (28% of the gap). That failed our check, as it did no better between like cases than predicting no change. On Si its +1/0 levels were on average 0.31 eV too low (28%), and its 0/−1 levels 0.13 eV too high (12%). On SiC those of a C adatom over a second-layer C, which may not be the measured centre, were 2.01 eV too high (62%). On the hollow site, which was tried afterwards, its +1/0 level was 0.43 eV too low (13%), and its 0/−1 level 0.92 eV too high (28%). Against 46 measured levels of main-group defects in bulk crystals, placed in the middle of such stacks' channels, HSE06 gave a value for 43, and was 0.13 eV off on average (7% of the gap). That missed our marks, but beat predicting no change between like cases. Against 24 measured levels of transition metals placed likewise, HSE06 was 0.18 eV off on average (13% of the gap). That passed our check. Against 9 measured levels in insulators, which are less surely assigned, HSE06 gave a value for 7, and was 0.54 eV off on average (8% of the insulator's calculated gap), mostly too low. That missed our marks, but beat predicting no change between like cases. Against 36 measured valence offsets at insulators, HSE06 was 0.73 eV off on average (36% of their size), mostly too low. That missed our marks, but beat predicting no change between like cases. HSE06's isotropic hyperfine couplings were a median of 22% from 9 measured ones. That missed our marks, but beat predicting no change between like cases. For Si₃N₄ on the polar faces of Al₀.₂₅Ga₀.₇₅N, the HSE06 barrier for holes from Al₀.₂₅Ga₀.₇₅N into amorphous Si₃N₄, at its (0001) face, is 0.83 eV (19% of the latter layer's calculated gap) under one laboratory's measurement. For Si₃N₄ on the polar faces of Al₀.₂₅Ga₀.₇₅N, the HSE06 barrier for electrons from Al₀.₂₅Ga₀.₇₅N into amorphous Si₃N₄, at its (0001) face, is 0.70 eV (94%) over one laboratory's measurement. At the nitride's K centre (a dangling bond on Si with three N behind it), HSE06 had the neutral's spin on that Si, as measured, at 6 of 6 sites, and the measured negative U at 2 of 6 sites (with no value at 1). The mean of its two levels was 1.22 eV too low (27% of the gap). This is no independent check. "], "members": [{"member": "Cl", "note": "In HSE06 these two charges are never the lowest together. The stack was built round an H atom at this site, so a larger passivant may have less room than one that was there as the insulator grew. In HSE06 the passivant isn't only a cap, as it also bonds to other atoms: in charge +2, N173; in charge +1 and 0, Si230. Such a charge's energies aren't those of one bond. In HSE06's charge −1 the passivant has left the defect's own atoms, and bonds to Si230. In HSE06's charge −2 the passivant has left the defect's own atoms, and bonds to Si230. With the passivant: In HSE06's charge −1 and −2 every held start rebonded, so that the defect left the site at which it was made, or spread into the glass. A level to a charge that stayed includes that rearrangement, which needn't be undone when the carrier returns.", "HSE06": 1.73, "HISS": 2.12, "TASK": 1.14, "r²SCAN": 1.2}, {"member": "F", "note": "The stack was built round an H atom at this site, so a larger passivant may have less room than one that was there as the insulator grew. In HSE06's charge −1 the passivant has left the defect's own atoms, and bonds to Si230. In HSE06's charge −2 the passivant has left the defect's own atoms, and bonds to Si230. With the passivant: In HSE06's charge −1 and −2 every held start rebonded, so that the defect left the site at which it was made, or spread into the glass. A level to a charge that stayed includes that rearrangement, which needn't be undone when the carrier returns. With the passivant: In r²SCAN charge 0 lies 0.79 eV lower, by its relaxation alone, once the defect has moved to a site nearby, which isn't counted here.", "HSE06": 2.05, "HISS": 2.53, "TASK": 1.59, "r²SCAN": 1.58}], "agreement": {"margin": 0.05, "HISS against HSE06": {"on_each_member's_sign": {"agree": 2, "disagree": 0}, "on_each_pair's_order": {"agree": 1, "disagree": 0}, "mean_difference": 0.435, "mean_absolute_difference_as_percent_of_the_mean_size": 23.0, "mean_absolute_difference_in_changes_between_members_as_percent_of_their_mean_size": 28.1}, "TASK against HSE06": {"on_each_member's_sign": {"agree": 2, "disagree": 0}, "on_each_pair's_order": {"agree": 1, "disagree": 0}, "mean_difference": -0.525, "mean_absolute_difference_as_percent_of_the_mean_size": 27.8, "mean_absolute_difference_in_changes_between_members_as_percent_of_their_mean_size": 40.6}, "r²SCAN against HSE06": {"on_each_member's_sign": {"agree": 2, "disagree": 0}, "on_each_pair's_order": {"agree": 1, "disagree": 0}, "mean_difference": -0.5, "mean_absolute_difference_as_percent_of_the_mean_size": 26.5, "mean_absolute_difference_in_changes_between_members_as_percent_of_their_mean_size": 18.8}}}]}